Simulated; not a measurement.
{"formula": "AgSCl5", "space_group": "Imma", "property": "spin–orbit splittings at the band edges", "method": {"name": "r²SCAN with spin–orbit coupling", "program": "dft", "known_error": "In our tests on 11 semiconductors with no atom heavier than tellurium, r²SCAN's split-off energies were typically 5% under the measured ones (in Carrier and Wei, arXiv:cond-mat/0403409), while its gaps are usually too narrow, and its spin splittings have had only one test against measurement (Sakano et al., arXiv:1205.3005)."}, "notes": ["The bands, and so the gap, were made self-consistent with spin–orbit coupling, with no atom moved.", "The crystal has an inversion, which with time reversal keeps every level twofold, so no band's spins are split.", "Coordinates of k are in the reciprocal axes of the conventional cell.", "The remaining notes are on the crystal's structure and ground state.", "r²SCAN+rVV10 puts Cu's and Ag's filled d levels too high, so such a compound's gap is typically 1 to 2 eV too narrow, and can close."], "values": {"r²SCAN_gap_without_the_coupling_eV": 1.15, "r²SCAN_gap_with_the_coupling_eV": 1.13, "valence_top_at": "zone-boundary point k = (0, 0, 1)", "conduction_bottom_at": "zone-boundary point k = (0, 0.5, 0.5)", "valence_spin_splitting_meV": 0, "valence_spin_splitting_coefficient_α_eV_Å": 0, "conduction_spin_splitting_meV": 0, "conduction_spin_splitting_coefficient_α_eV_Å": 0}, "structure": {"cell": {"a": 6.949, "b": 8.384, "c": 13.168}, "sites": [["Ag", "4c", 0.25, 0.25, 0.25], ["S", "4e", 0, 0.25, 0.6472], ["Cl", "4e", 0, 0.25, 0.1093], ["Cl", "8h", 0, 0.0296, 0.3371], ["Cl", "8i", 0.2279, 0.25, 0.552]], "relaxed_in": "r²SCAN+rVV10", "starting_structure": "a calculated one from the Alexandria database"}, "ground_state": {"method": "r²SCAN+rVV10", "program": "dft", "energy_above_hull_meV_per_atom": 89, "magnetic_order": "none"}, "notes_on_the_results": {"notes": ["Without the coupling, neither edge is a threefold level that lies clear of the other bands, so no split-off energy is given.", "The remaining notes are on the crystal's structure and ground state.", "Another structure of this formula, one built by analogy with a form of AuSCl₅, in space group P2_1/c, lies 23 meV per atom below the crystal."]}, "run_times": {"this_property": ["r²SCAN single point, 2 runs (14 atoms): 15 s (32 k-points) and 25 s (120 k-points) on 4 vCPUs (Intel Xeon).", "r²SCAN single point with band energies (14 atoms, 32 k-points, bands at 46 k-points): 10 s on 16 vCPUs (Intel Xeon).", "r²SCAN single point with band energies (14 atoms, 32 k-points, bands at 21 k-points): 16 s on 4 vCPUs (Intel Xeon).", "r²SCAN+SOC single point with band energies (14 atoms, 32 k-points, with a search for the band edges over many further k-points): 54 s on 16 vCPUs (Intel Xeon).", "Together these used 21 vCPU-minutes."]}}